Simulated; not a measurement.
{"formula": "Sr2CdIrO6", "space_group": "C2/m", "property": "band gap", "method": {"name": "HSE06, without phonons or spin–orbit coupling", "program": "dft", "known_error": "In our one test on a magnet of a 4d or 5d metal HSE06's gap was about 2 eV wider than the measured one, and in 44 magnetic insulators of 3d metals it missed by 0.7 eV on average."}, "notes": ["Whether the gap is direct is judged in the zone of the magnetic cell, which is twice as large as the crystal's primitive cell and folds its bands.", "Spin–orbit coupling, which is left out, may change this gap.", "The remaining notes are on the crystal's structure and ground state.", "The magnetic orders were compared without spin–orbit coupling, which is strong on Ir, and can change which is lowest.", "r²SCAN can choose the wrong magnetic order, or give one to a crystal that really has none."], "caution": "The crystal's structure or ground state is in some doubt; see the notes after the results.", "values": {"band_gap_eV": 2.0, "gap_type": "indirect", "least_direct_gap_eV": 2.11, "band_gap_with_spin_orbit_eV": null}, "structure": {"cell": {"a": 9.881, "b": 5.705, "c": 5.848, "beta": 124.59}, "sites": [["Sr", "4i", 0.2467, 0, 0.7358], ["Cd", "2a", 0, 0, 0], ["Ir", "2d", 0, 0.5, 0.5], ["O", "4i", 0.2733, 0, 0.1853], ["O", "8j", 0.0508, 0.2635, 0.3239]], "relaxed_in": "r²SCAN", "starting_structure": "a calculated one from the Alexandria database"}, "ground_state": {"method": "r²SCAN", "program": "dft", "energy_above_hull_meV_per_atom": 10, "band_gap_eV": 0.83, "band_gap_with_spin_orbit_eV": 0.63, "magnetic_order": "antiferromagnetic"}, "notes_on_the_results": {"notes": ["HSE06 with spin–orbit coupling isn't set up here for magnets. The change that the coupling makes in r²SCAN would leave a gap of 1.80 eV, but what it does to this partly filled shell there needn't hold in HSE06.", "The remaining notes are on the crystal's structure and ground state.", "The crystal lies 10 meV per atom above another structure of this formula, one from Alexandria in space group P2_1/c.", "In its magnetic order, a distortion shifts atoms by up to 0.01 Å, which is averaged out in the structure that is given."]}, "run_times": {"this_property": ["HSE06 single point with band energies (20 atoms, 24 k-points, bands at 7 k-points, spin-polarised): 68 s on 16 vCPUs (Intel Xeon)."]}}